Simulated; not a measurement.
{"formula": "LaMn2Ni3", "space_group": "P6/mmm", "property": "magnetic ground state among collinear orders", "method": {"name": "r²SCAN", "program": "dft", "known_error": "On metals of V to Ni other than oxides and halides in our tests, it told rightly whether a magnet has a net moment or is an antiferromagnet in 82 of 96, made strong magnets' net moments 14% too large on average, and gave moments to 13 of 22 that have no magnetic order. Its competing phases and elements may have used any of our builds. Put on one zero, their energies agreed within 0.13 meV per atom in nine of ten, but about one magnetic run in fifty ended in another state."}, "notes": ["The moments are spins alone, and a site's is that within a sphere whose radius is about 0.4 of its atom's shortest bond.", "Moments that are too large can reverse the polarisation's sign, as they do in iron.", "In our tests r²SCAN made most magnetic metals' net moments too large, a few by over half. A weak moment can be several times too large, and even a large one may not be real.", "r²SCAN's large moments on Mn made several metals' volumes over 5% too large in our tests."], "caution": "Some of these results are doubtful; see the notes after them.", "values": {"magnetic_order": "ferromagnetic", "kind_of_order_is_decided_in_this_method": true, "net_moment_μB_per_formula_unit": 8.49, "magnetisation_T": 1.05, "site_moments_μB": {"La": -0.14, "Mn": 3.56, "Ni": 0.61}, "spin_polarisation_at_fermi_level_percent": -34, "list_of_orders": [{"order": "parallel spins", "energy_meV_per_magnetic_atom": 0}, {"order": "spins opposed in 1/3 of the Mn–Mn pairs at 3.03 Å, none at 3.92 Å and all at 6.07 Å", "energy_meV_per_magnetic_atom": 34}, {"order": "spins opposed in 1/3 of the Mn–Mn pairs at 3.03 Å, none at 3.92 Å and 2/3 at 6.07 Å", "energy_meV_per_magnetic_atom": 36}, {"order": "spins opposed in 2/3 of the Mn–Mn pairs at 3.03 Å, none at 3.92 Å and none at 6.07 Å", "energy_meV_per_magnetic_atom": 75}, {"order": "spins opposed in all of the Mn–Mn pairs at 3.03 Å, none at 3.92 Å and all at 6.07 Å", "energy_meV_per_magnetic_atom": 87}]}, "measured": ["Measured on LaNi3Mn2 (alloy, P6/mmm): ordered moment 2.45 μB (for Mn, 30 K, neutron powder diffraction).", "Measured: ordered moment 0.04 μB (powder, for Ni, 30 K, neutron diffraction).", "Measured: ordered moment 0.06 μB (powder, for Ni, 30 K, neutron diffraction)."], "structure": {"cell": {"a": 5.26, "c": 3.914}, "sites": [["La", "1a", 0, 0, 0], ["Mn", "2c", "1/3", "2/3", 0], ["Ni", "3g", 0.5, 0, 0.5]], "relaxed_in": "r²SCAN", "starting_structure": "a calculated one from the Materials Project"}, "ground_state": {"method": "r²SCAN", "program": "dft", "energy_above_hull_meV_per_atom": 39}, "notes_on_the_results": {"notes": ["By their coarse meshes of k-points, the list's energies can be several meV off.", "The polarisation is averaged over about 0.1 eV, and is negative since it favours the minority spin.", "This is the lowest state found from ten collinear starts. The list's distances and energies, per Mn or Ni atom, are from rougher runs with fewer k-points, on the structure relaxed from parallel spins. With the two compared states relaxed and with the full k-points, the best other state lies 33 meV per Mn or Ni atom higher. The list leaves out further states, from +87 up."]}}